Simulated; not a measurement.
{"formula": "K5AgO2S", "space_group": "P4/mmm", "property": "point defect", "of": {"defect": "interstitial O"}, "method": {"name": "r²SCAN+rVV10 supercell at one k-point, searched from several starting structures in PBEsol, corrected for its size, and set against HSE06's band edges", "program": "VASP 6.6.1, with our DFT code for the band edges and the permittivity, and pydefect 0.10.1 for the correction"}, "notes": ["Charges from 0 to −2 were calculated, in a supercell of 54 atoms whose images lie 11.6 Å apart. There, at one mean-value k-point, away from Γ, VASP relaxed seven defect structures with PBEsol, and then, with r²SCAN+rVV10, the best at each charge that the defect held. A relaxation stops, often at its first step in the second functional, once it is predicted to gain under 4 meV more in the first or 8 meV in the second, and that gain is counted. One that runs out of steps may have up to 50 meV left. The size correction (after Kumagai and Oba) uses a static permittivity of 7.2 to 8.4 by axis.", "Only its likeliest places were calculated, so a lower one may have been missed. Only the nearest neighbours are listed, so longer bonds may be left out.", "The remaining notes are on the crystal's structure and ground state.", "r²SCAN+rVV10 puts Cu's and Ag's filled d levels too high, so such a compound's gap is typically 0.6 to 1.1 eV too narrow, and can close."], "caution": "Some of these results are doubtful; see the notes after them.", "structure": {"cell": {"a": 5.166, "c": 9.114}, "sites": [["K", "1a", 0, 0, 0], ["K", "4i", 0, 0.5, 0.2394], ["Ag", "1b", 0, 0, 0.5], ["O", "2g", 0, 0, 0.2803], ["S", "1c", 0.5, 0.5, 0]], "relaxed_in": "r²SCAN+rVV10", "starting_structure": "a calculated one from the Open Quantum Materials Database"}, "values": {"stable_charges": null, "transition_levels": null, "formation_energy_with_fermi_level_at_valence_band_top_eV": null, "formation_energy_with_fermi_level_in_mid_gap_eV": null}, "ground_state": {"method": "r²SCAN+rVV10", "program": "our DFT code", "energy_above_hull_meV_per_atom": 33, "magnetic_order": "none"}, "notes_on_the_results": {"notes": ["The band edges are HSE06's, by our DFT code, 2.9 eV apart. Aligned by the mean electrostatic potential, HSE06's valence-band top lies 0.70 eV below r²SCAN+rVV10's, and its conduction-band bottom 0.47 eV above r²SCAN+rVV10's, whose gap is 1.76 eV with the supercell's settings. Unless it is said below, a deep level stays put while those edges move, so its depth changes by that edge's shift.", "The defect's levels aren't settled, since at a charge of −1 the whole cell rearranged. Started from the same rearrangement, the perfect supercell gains nothing that matters in PBEsol, so the rearrangement is the defect's own, and reaches too far for this cell.", "The study goes on without counting those runs of the defect, so none of the numbers below is settled. That leaves no calculated state at a charge of −1, though one there may be stable. It may lie far lower, so any formation energy below may be far too high, and any charge beyond those that were calculated is a guess. As the Fermi level rises through the gap, the defect's charge goes from 0 to −2. (0/−2) isn't settled: at a charge of −1, a state that holds its hole may be missing. Whatever that state's energy, the charges 0 and −2 cross 0.97 eV above the valence-band top and 1.96 eV below the conduction-band bottom. The charge of 0 may not be stable at all, since the state at a charge of −1 may lie lower.", "At a charge of −2, it has 8 K at 2.85 to 2.95 Å. At a charge of 0, it has 1 O at 1.49 Å, and 3 K atoms have moved 0.8 to 1.0 Å off their sites.", "Formation energy, not settled: 2.07 eV with the Fermi level in mid-gap (3.07 eV at the valence-band top and −0.86 eV at the conduction-band bottom), under the conditions of growth that favour the defect most, with a chemical potential, counted from the element at 0 K, of −2.72 eV for O, in equilibrium with solid K₂S from the Materials Project and solid K₂SO₄ from the Materials Project. Where the energy is below zero, the defect would form until it had moved the Fermi level. These energies put the crystal 33 meV per atom above its competing phases of other formulas, so it is taken as level with them, which narrows the chemical potentials' range or fixes them.", "At a charge of 0 and −1 at least one starting structure didn't settle, or rearranged the whole cell, and is left out. No run was made at a positive charge, since the search stops where PBEsol shows no level of the defect's own for more holes, so such a state isn't ruled out. Not every starting structure settled in the search for a distortion that traps a hole at a charge of −2, so a lower state at a charge of −1 may have been missed.", "These further numbers aren't settled. At a charge of −1 the search for a trapped hole found one that is bound by 1.73 eV, but without the hole that structure relaxes in PBEsol to 0.18 eV below the counted one at −2. The distortion that traps the hole costs 0.58 eV, so that its light would peak at 0.63 eV. With a calculated band mass of 3 free-electron masses, a hydrogen-like model would bind the hole at a charge of −1 by roughly 2.6 eV, though it doesn't hold for so tight an orbit."], "on_the_method": {"known_error": "This sort of defect wasn't checked systematically, but donors' levels deeper than 0.1 eV were 0.4 eV from measured ones on average, and anion vacancies' 0.6 eV; formation energies were 0.5 eV off for Schottky and Frenkel pairs, nearly all in halides, and a like calculation of neutral oxygen vacancies was 0.8 eV off."}}, "run_times": {"this_property": ["Our DFT code, r²SCAN single point, 2 runs (9 atoms): 5 s (75 k-points) and 7 s (150 k-points) on 4 vCPUs.", "Our DFT code, r²SCAN single point with band energies, 3 runs (9 atoms): from 5 s (75 k-points, bands at 22 k-points) to 15 s (75 k-points, bands at 45 k-points) on 4 vCPUs (Intel Xeon), summing to 34 s.", "Our DFT code, HSE06 single point with band energies (9 atoms, 75 k-points, bands at 3 k-points): 51 s on 16 vCPUs (Intel Xeon).", "Our DFT code, r²SCAN DFPT Γ-point phonons, permittivity and Born charges with their ground state (9 atoms, 64 k-points, further k-points of its own for the field's response): 59 s on 4 vCPUs (Intel Xeon Platinum 8488C).", "pydefect, finite-size charge corrections, 12 runs: 2 to 7 s each on 4 vCPUs (AMD EPYC), summing to 46 s.", "Its runs, timed or not, include those on the perfect crystal, and any on an element, but not those behind its hull of competing phases."]}}